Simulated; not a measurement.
{"material": "amorphous La₅₈Si₂₄Hf₁₈ oxide", "family": "amorphous high-κ oxides", "design": {"base": "La", "second": "Hf", "second_percent": 18, "third": "Si", "third_percent": 24, "fourth": null, "fourth_percent": 0, "nitrogen": 0}, "nominal_atomic_percent": {"Hf": 6.64, "La": 21.4, "O": 63.1, "Si": 8.86}, "method": "One cell of this glass, which learned potentials quenched from the melt and DFT then relaxed. One cell's values scatter about the glass's. Springs kept the hot anions from pairing. So fast a quench leaves more disorder than a real glass has, and the composition may really crystallise or unmix. VASP then calculated the cells in r²SCAN+rVV10 at one k-point, without spin. A cell counts as relaxed if no force is over 0.15 eV/Å. A learned potential proposes how the ions follow a strain or a field, and directions in which it slides are pinned. That can leave one cell's modulus a fifth too high. The moduli are Voigt's averages, an upper bound. Neighbours are counted within 1.32 times the cation's usual distance to its three nearest anions, and their means are over the cations. The mean bond length averages each kind of bond's median. The formation energy is from the elements' crystals and molecules, whose runs had their own cutoff and k-meshes, with no correction. The electrons' responses are plain r²SCAN's. The spectrum is of independent electrons on a finer mesh, with the empty bands raised by HSE06's shift. Tauc's line is fitted where α is 30,000 to 200,000 per cm, and no gap is given where it ends well below the cells' lowest transitions. The index is at 633 nm, from ε∞ in a finite field, with that spectrum's dispersion.", "check_against_measurements": {"summary": "Against measurements on dense films and bulk glasses of oxides and oxynitrides, this method's mean error, and its root-mean-square error in a change, were: density 1% low and 5% (45 cases); Young's modulus 18% low and 21% (29 cases); index 1% high and 3% (34 cases); dielectric constant κ 3% low and 37% (76 cases); Tauc gap 13% low and 23% (31 cases, and 1 with no value). Over amorphous materials of all sorts, they were 1% high and 2% for 50 bond lengths, and 1% high and 13% for 53 coordination numbers. No formation energy or thermal conductivity was compared.", "properties": {"density": {"bar": "met", "least_change_taken_as_resolved": "12%"}, "Young's modulus": {"bar": "missed, with an error in a change of 21% (23% among films), against a bar of 11% and 64% for predicting no change", "least_change_taken_as_resolved": "26%"}, "refractive index": {"bar": "missed, with an error in a change of 4.1% among films, against a bar of 3.5% and 19% for predicting no change", "least_change_taken_as_resolved": "7%"}, "dielectric constant κ": {"bar": "missed, with an error in a change of 37% (45% among films), against a bar of 15% and 90% for predicting no change", "least_change_taken_as_resolved": "57%"}, "Tauc gap": {"bar": "missed, with an error in a change of 23%, against a bar of 9% and 39% for predicting no change", "least_change_taken_as_resolved": "26%"}, "mean bond length": {"bar": "missed, with an error in a change of 2.7% among films, against a bar of 2% and 22% for predicting no change", "least_change_taken_as_resolved": "4%"}, "mean coordination number": {"bar": "missed, with an error in a change of 13% (15% among films), against a bar of 10% and 69% for predicting no change", "least_change_taken_as_resolved": "17%"}}}, "known_limit": "In the comparison with measurements, five of nine films with much La or Zr had a calculated κ of 1.6 to 1.8 times the measured one, though two of LaLuO₃ had a third too little. So a rise in κ that comes from adding either may not be real.", "atoms_in_the_cell": {"Hf": 7, "La": 22, "O": 65, "Si": 9}, "density_g_per_cm3": 6.244, "youngs_modulus_gpa": 100.364, "mean_coordination": 6.368, "mean_bond_length_angstrom": 2.319, "formation_energy_ev_per_atom": -3.636, "bulk_modulus_gpa": 87.667, "shear_modulus_gpa": 38.33, "failures": [], "structure_from_the_learned_potential": {"cubic_cell_side_angstrom": 11.466, "positions_angstrom": {"Hf": [[10.591, 3.798, 3.255], [4.803, 2.947, 10.998], [8.049, 2.999, 8.502], [10.143, 8.325, 0.739], [2.846, 9.913, 6.15], [1.852, 4.039, 8.993], [2.056, 10.223, 0.774]], "La": [[7.073, 5.716, 10.15], [7.346, 5.423, 4.983], [10.443, 10.648, 6.514], [6.061, 0.086, 5.519], [10.499, 5.712, 6.819], [2.076, 1.922, 5.421], [2.723, 6.079, 0.963], [0.898, 8.575, 3.663], [8.472, 9.015, 3.623], [10.681, 5.136, 10.754], [8.155, 2.909, 1.039], [4.816, 8.398, 2.661], [1.085, 8.369, 9.168], [4.946, 3.37, 7.237], [3.832, 6.701, 5.985], [9.704, 11.181, 10.26], [4.635, 3.677, 3.346], [1.593, 2.729, 1.118], [4.81, 9.129, 9.601], [10.715, 0.315, 2.38], [6.599, 10.998, 0.97], [2.174, 0.642, 9.224]], "O": [[1.441, 4.615, 10.984], [9.142, 3.718, 4.981], [4.153, 6.165, 2.8], [7.775, 8.276, 8.152], [3.42, 5.293, 8.278], [5.373, 6.898, 8.927], [2.699, 4.254, 4.729], [7.217, 7.037, 2.821], [0.364, 2.51, 9.138], [6.677, 1.541, 7.867], [0.089, 4.491, 5.018], [9.219, 6.334, 9.067], [2.981, 2.721, 10.167], [8.007, 9.757, 6.002], [1.501, 6.625, 5.009], [9.098, 0.853, 0.617], [5.533, 9.041, 0.322], [3.079, 7.215, 10.172], [2.434, 8.41, 1.73], [6.458, 10.241, 3.29], [10.465, 8.22, 7.781], [6.89, 5.062, 0.989], [6.923, 3.112, 3.758], [8.812, 6.647, 0.541], [6.008, 1.942, 0.802], [2.645, 9.943, 10.345], [4.708, 2.065, 5.475], [3.466, 8.567, 4.698], [1.62, 10.931, 2.873], [5.228, 4.939, 5.492], [8.68, 3.792, 10.257], [0.158, 10.629, 8.847], [6.218, 3.485, 9.62], [0.392, 2.235, 3.316], [9.401, 8.802, 10.166], [1.42, 0.638, 0.236], [10.389, 10.329, 4.159], [4.561, 5.162, 10.699], [7.358, 4.394, 7.326], [3.136, 8.585, 7.613], [10.669, 3.585, 1.198], [2.691, 0.194, 7.04], [3.735, 3.681, 1.169], [10.424, 7.823, 2.635], [8.086, 1.171, 5.302], [4.835, 0.968, 9.79], [0.561, 5.544, 8.5], [9.962, 3.597, 7.702], [3.886, 10.873, 1.786], [9.223, 2.114, 3.09], [8.888, 5.042, 2.705], [3.106, 1.713, 3.009], [7.188, 11.232, 9.918], [1.021, 5.075, 2.747], [9.471, 1.309, 8.466], [6.191, 7.714, 5.936], [0.019, 9.889, 0.765], [3.653, 11.171, 4.555], [8.714, 7.226, 5.84], [8.732, 9.704, 1.364], [5.513, 10.711, 7.866], [0.967, 9.61, 5.833], [2.513, 2.956, 7.441], [0.108, 7.285, 11.131], [11.394, 1.439, 6.667]], "Si": [[1.425, 5.153, 4.336], [10.761, 2.198, 7.935], [7.591, 8.265, 6.511], [9.245, 7.935, 8.817], [7.95, 6.012, 1.795], [4.068, 6.134, 9.507], [6.083, 0.396, 8.895], [8.275, 2.46, 4.394], [3.146, 0.104, 3.068]]}}, "structure_relaxed_by_dft": {"cubic_cell_side_angstrom": 11.418, "positions_angstrom": {"Hf": [[10.578, 3.759, 3.245], [4.781, 2.927, 10.952], [8.002, 3.007, 8.472], [10.106, 8.266, 0.738], [2.851, 9.87, 6.116], [1.854, 4.044, 8.98], [2.085, 10.177, 0.762]], "La": [[7.041, 5.708, 10.143], [7.35, 5.367, 4.982], [10.369, 10.665, 6.451], [6.084, 0.145, 5.433], [10.498, 5.723, 6.761], [2.049, 1.955, 5.402], [2.731, 6.057, 0.962], [0.9, 8.547, 3.65], [8.448, 8.974, 3.606], [10.629, 5.102, 10.671], [8.131, 2.898, 1.057], [4.805, 8.371, 2.676], [1.076, 8.335, 9.106], [4.916, 3.368, 7.211], [3.811, 6.652, 5.915], [9.648, 11.117, 10.191], [4.651, 3.646, 3.339], [1.597, 2.716, 1.098], [4.817, 9.101, 9.534], [10.688, 0.273, 2.308], [6.588, 10.944, 0.943], [2.131, 0.657, 9.149]], "O": [[1.446, 4.621, 10.949], [9.143, 3.697, 4.978], [4.143, 6.16, 2.836], [7.688, 8.261, 8.121], [3.409, 5.287, 8.219], [5.375, 6.877, 8.882], [2.74, 4.316, 4.753], [7.183, 7.007, 2.835], [0.34, 2.552, 9.139], [6.657, 1.547, 7.799], [0.141, 4.346, 5.04], [9.163, 6.308, 9.005], [2.938, 2.7, 10.171], [7.962, 9.735, 5.968], [1.354, 6.589, 5.096], [9.034, 0.848, 0.589], [5.518, 8.969, 0.31], [3.071, 7.205, 10.13], [2.453, 8.366, 1.706], [6.469, 10.251, 3.268], [10.385, 8.229, 7.722], [6.804, 5.018, 1.028], [6.899, 2.936, 3.849], [8.752, 6.589, 0.545], [5.983, 1.925, 0.804], [2.658, 9.926, 10.281], [4.64, 2.065, 5.454], [3.35, 8.508, 4.635], [1.655, 10.869, 2.889], [5.239, 4.912, 5.459], [8.62, 3.795, 10.244], [0.132, 10.609, 8.836], [6.19, 3.476, 9.575], [0.422, 2.198, 3.271], [9.329, 8.754, 10.132], [1.352, 0.614, 0.259], [10.365, 10.276, 4.115], [4.531, 5.133, 10.641], [7.319, 4.388, 7.279], [3.121, 8.534, 7.571], [10.636, 3.584, 1.188], [2.616, 0.206, 6.966], [3.731, 3.682, 1.179], [10.364, 7.739, 2.634], [8.237, 1.099, 5.362], [4.793, 0.997, 9.694], [0.577, 5.558, 8.46], [9.913, 3.637, 7.697], [3.901, 10.85, 1.746], [9.222, 2.077, 3.083], [8.824, 4.971, 2.712], [3.121, 1.71, 3.01], [7.093, 11.118, 9.81], [1.019, 5.088, 2.773], [9.417, 1.327, 8.442], [6.105, 7.731, 5.878], [0.057, 9.794, 0.819], [3.743, 11.073, 4.516], [8.641, 7.197, 5.819], [8.73, 9.68, 1.351], [5.418, 10.695, 7.737], [0.957, 9.59, 5.826], [2.509, 2.92, 7.46], [0.096, 7.254, 11.049], [11.361, 1.474, 6.667]], "Si": [[1.408, 5.135, 4.368], [10.703, 2.233, 7.923], [7.514, 8.247, 6.476], [9.174, 7.912, 8.761], [7.893, 5.963, 1.81], [4.058, 6.126, 9.451], [6.021, 0.395, 8.789], [8.322, 2.391, 4.43], [3.176, 0.099, 3.059]]}}, "run_times": ["melt and quench on the learned potential PET-MAD-S 1.6 (with VASP's single points, to correct its pressure), 6 runs (100 to 103 atoms): 6,574 to 8,392 s each on 4 vCPUs (AMD EPYC).", "r²SCAN+rVV10 relaxation in VASP, 6 runs (100 to 103 atoms): 349 to 3,306 s each on 16 vCPUs (AMD EPYC, Intel Xeon).", "r²SCAN response to a field in VASP, 4 runs (100 to 103 atoms): 1,968 to 4,030 s each on 16 vCPUs (AMD EPYC, Intel Xeon).", "r²SCAN+rVV10 force constants in VASP, 4 runs (100 to 103 atoms): 858 to 2,227 s each on 16 vCPUs (AMD EPYC, Intel Xeon).", "r²SCAN+rVV10 elastic constants in VASP, 6 runs (100 to 103 atoms): 1,365 to 3,761 s each on 16 vCPUs (AMD EPYC).", "HSE06 levels in VASP, 4 runs (100 to 103 atoms): 308 to 550 s each on 16 vCPUs (AMD EPYC, Intel Xeon).", "r²SCAN optical spectrum in VASP, 4 runs (100 to 103 atoms): 916 to 1,964 s each on 16 vCPUs (AMD EPYC, Intel Xeon)."]}